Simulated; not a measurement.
{"step": "RhCl(CO)2* → Rh(CO)2* + Cl*", "covered_by": "CO*, 8 in the cell, or 7.9 a nm²", "face": "Rh(111)", "about": "Part of a network of reactions for the thermal atomic layer deposition of Rh on itself. The slab was cut from the crystal at rev-vdW-DF2's lattice (a = 3.811 Å), and is 6.6 Å thick, with its lowest 50% of atoms held. In rev-vdW-DF2's tests of this slab with Cl, CO and an adatom, a finer k-mesh than the energies' moved an energy of adsorption by up to 0.01 eV (0.6%), a wider cell (where the site was the same) by 0.04 eV (2.1%), and more held layers by 0.06 eV (3.0%), where the percentages are of those energies' mean size. The clean slab has no moment in rev-vdW-DF2, but r²SCAN+rVV10 has a magnetic state that is 3 meV an atom lower, which isn't used.", "method": "Plane-wave PAW DFT in our DFT code. rev-vdW-DF2 made the structures and vibrations, from starts that learned potentials proposed, and r²SCAN+rVV10, optB88-vdW and RPBE are single points on those structures. optB88-vdW is close kin to rev-vdW-DF2, so their agreement shows little. RPBE has no dispersion, so it binds large fragments too weakly, to the slab and to each other. A star marks what is adsorbed. Energies are electronic, with no zero-point energy unless they say so. PET-MAD ran with D3 dispersion. The slab is Rh64, with its lowest 32 atoms held, in a cell of 1.01 nm² by 25 Å, with a dipole correction. Its k-mesh is 2×2 shifted for structures and 3×3 shifted for energies, which are extrapolated from a Gaussian smearing of 0.2 eV. Each energy had a search for lower electronic states. rev-vdW-DF2's also tested for a magnet, and the other methods have spin only where it found one. In a bond or a structure the slab's atoms are marked (s) and the layer's (l), and z is from the slab's highest atom under the layer alone. Atoms count as bonded within 1.22 times the sum of their covalent radii plus 0.1 Å, and hollows of different stacking aren't told apart. Wavenumbers are with the slab held still, so by the reduced mass the stretch of a bond to one of its atoms is too low, by up to about half where that atom is much the lighter. The layer is held still too, so the stretch of a heavy atom's bond to one of its light atoms can be several times too low. The layer's copies are spectators, and whatever the equation names is added to them. Every structure has that same count, which stay whole on the slab but are arranged anew, and its energy is taken against the layer alone, as its own search arranged it, which needn't be the lowest way. What is added can squeeze the spectators into the rest of a small cell, which can cost more than on a wide face at this coverage. Only a metal atom that is added, bare or in a complex, may bond to spectators, and not if one of its ligands is their like. Any other bond to one counts as another species, and so as another step. Whether such a layer would form, or last at a process's temperature, isn't tested here. Each reactant and product is at its lowest found, in a cell of its own with the whole layer. But RhCl(CO)2* was sought by landing the free molecule, so a lower form may lie behind a barrier. A path may pass through such a form, and the values still count from the given one.", "the_layer_alone_in_rev-vdW-DF2": {"copies_by_their_bonds": {"C to 3 Rh": 8}}, "search": "The learned potential PET-MAD began 18 scans and 40 guesses with the bonds half made, tried tops in 64 further arrangements of the spectators, and refined the lowest. DFT tried 3 of its lowest paths, and a lower one may exist. Moves between sites, of the spectators too, are taken to be faster than the step.", "known_errors": ["Against 15 barriers of small molecules on Ru, Rh, Ir and NiAl, derived from measurements (three are those of functionals that match molecular beams, one of them RPBE), the mean absolute error was 0.41 eV (46% of the mean size) in rev-vdW-DF2, 0.50 (55%) in r²SCAN+rVV10, 0.35 (39%) in optB88-vdW and 0.16 (18%) in RPBE. On average rev-vdW-DF2 put the 7 from the gas 0.56 eV (77%) too low, the 5 splittings on the surface 0.29 eV (31%) too low and the 3 recombinations 0.28 eV (22%) too high. In rev-vdW-DF2, 29 differences between them of over 0.2 eV (0.87 on average) were 58% off, and 86% had the right sign. So rev-vdW-DF2 missed our pass mark (0.2 eV and 25%, with differences under 50% off and 85% right in sign). RPBE met it. Trends between faces are barely tested. No measured case had a halogen, a precursor or a large ligand, or was on Mo or a silicide.", "In all 26 whole reactions that were checked against tabulated enthalpies (of metal halides, carbonyls and RuO₄), all four methods put the way from the gaseous precursor to the film too far uphill, by a mean 1.6 to 1.9 eV a molecule (47% to 57% of the mean size). Their spread doesn't show this error, and how it's shared among the steps is unknown.", "That check is of clean faces. Among spectators only two values were checked, water's binding among O on Ru and CO's barrier to burning among O on Rh (with 0.44 of a layer, against the measured 0.5), and the mean absolute error was 0.18 eV (20% of the mean size) in rev-vdW-DF2, 0.33 (37%) in r²SCAN+rVV10, 0.18 (21%) in optB88-vdW and 0.27 (30%) in RPBE. These are too few for a pass.", "A lower arrangement may exist. A fragment that is no step's reactant has seldom had such a start.", "Of 161 random states and tops on covered faces, a search twice as long from another seed found one lower by over 0.1 eV for 29 (18%), by 1.12 eV at most, and only a higher one for 25. It found one for 1 of the 2 that had none.", "In 14 random cases with no spin in the narrower cells, VASP's r²SCAN+rVV10 gave the saddles' heights over their two ends within 0.008 eV of this program's on average (1.0% of their mean size), and 0.04 eV at worst."], "outcome": "The top is a saddle that was converged on DFT's forces, with a negative curvature along its mode. DFT relaxations from its two sides gave the structures before and after it. Those could stop at 0.05 eV/Å, so either may be a shelf and no true minimum.", "top_above_the_reactants_eV": {"covered": {"rev-vdW-DF2": 0.49, "r²SCAN+rVV10": 0.56, "optB88-vdW": 0.36, "RPBE": 0.19, "range": "0.37 eV, 93% of their mean size (0.20 eV without RPBE)"}, "clean": {"rev-vdW-DF2": 0.23, "r²SCAN+rVV10": 0.25, "optB88-vdW": 0.24, "RPBE": 0.19}}, "top_above_the_free_molecule_eV": {"covered": {"rev-vdW-DF2": -1.76, "r²SCAN+rVV10": -2.31, "optB88-vdW": -1.99, "RPBE": 0.29, "range": "2.60 eV, 164% of their mean size (0.55 eV without RPBE)", "signs": "differ, but only by RPBE's"}, "clean": {"rev-vdW-DF2": -3.34, "r²SCAN+rVV10": -3.88, "optB88-vdW": -3.3, "RPBE": -1.73}}, "rise_of_the_top_from_the_clean_face_eV": {"rev-vdW-DF2": 1.58, "r²SCAN+rVV10": 1.57, "optB88-vdW": 1.31, "RPBE": 2.02, "range": "0.71 eV, 44% of their mean size (0.27 eV without RPBE)", "signs": "agree"}, "rates": {"about": "By transition-state theory, at kT/h over the highest in free energy of the top and the two sides, with no tunnelling, diffusion or count of equivalent paths. Where two fragments meet, a constant is per site, and is to be multiplied by both coverages. The adsorbate's atoms vibrate harmonically on a rigid slab, with imaginary modes and those under 50 cm⁻¹ raised to that, which understates the entropy of what is loosely bound. They leave out the layer's own vibrations and the entropy of its arrangements. The products apart have no energy here, so no rise to them is counted.", "°C": [200, 300, 400], "forward": {"rev-vdW-DF2_zero_point_change_to_the_top_eV": -0.02, "rev-vdW-DF2_prefactor_over_the_top_at_300_°C_per_s": "1.6e+13", "log10_rate_constant_per_s": {"rev-vdW-DF2": [8.1, 9.0, 9.7], "r²SCAN+rVV10": [7.4, 8.5, 9.2], "optB88-vdW": [9.5, 10.2, 10.7], "RPBE": [11.3, 11.7, 11.9], "range": [3.9, 3.2, 2.7], "range_without_RPBE": [2.1, 1.7, 1.5]}}, "from_the_gas": {"about": "Of an ideal gas that is trapped at every collision, and then either leaves or takes this step, on 15 sites a nm². It assumes a free way to where the path begins, which may be a ready hole in the layer, so the real chance may be orders of magnitude lower.", "collisions_per_site_and_s_at_10_Pa": [5800.0, 5300.0, 4900.0], "log10_chance_per_collision_if_the_way_in_is_free": {"rev-vdW-DF2": [0.0, 0.0, 0.0], "r²SCAN+rVV10": [0.0, 0.0, 0.0], "optB88-vdW": [0.0, 0.0, 0.0], "RPBE": [-9.1, -8.4, -7.9], "range": [9.1, 8.4, 7.9], "range_without_RPBE": [0.0, 0.0, 0.0]}}}, "in_rev-vdW-DF2": {"apart": {"RhCl(CO)2*": "Rh to 3 Rh; C to 1 Rh; Cl to 1 Rh", "Cl*": "Cl to 3 Rh"}, "along_the_path": {"before": {"eV_against_the_top_on_the_structures_mesh": -0.11, "parting_Rh1–Cl6_Å": 2.44, "bonded": "Rh to 3 Rh; Cl to 1 Rh"}, "top": {"eV_against_the_top_on_the_structures_mesh": 0.0, "parting_Rh1–Cl6_Å": 2.84, "bonded": "Rh to 3 Rh; Cl to 2 Rh"}, "after": {"eV_against_the_top_on_the_structures_mesh": -0.06, "parting_Rh1–Cl6_Å": 3.5, "bonded": "Rh to 3 Rh; Cl to 3 Rh"}}, "at_the_top": {"bonds_to_the_slab_Å": {"Rh1–Rh(s)": [2.59, 2.62, 2.83], "Cl6–Rh(s)": [2.37, 2.54]}, "own_bonds_Å": {"Rh1–C2": 1.9, "C2–O3": 1.14, "Rh1–C4": 1.87, "C4–O5": 1.15}, "bader_charge_e": -0.01, "bader_charges_e": {"Rh1": 0.4, "C2": 1.04, "O3": -1.06, "C4": 1.01, "O5": -1.07, "Cl6": -0.34}, "work_function_eV": {"the_layer_alone": 7.17, "with_it": 6.47}, "wavenumbers_cm-1": "29i 55 64 73 89 100 111 137 145 236 353 370 409 432 468 500 2013 2059", "to_the_nearest_spectators_Å": ["O3–O(l) 2.89", "C4–O(l) 3.02", "O5–O(l) 3.09"], "structure_Å": "Rh1 0.00 0.00 2.05; C2 -1.30 0.21 3.42; O3 -1.98 0.28 4.33; C4 1.24 0.73 3.24; O5 1.88 1.31 3.99; Cl6 -0.99 -2.66 1.98; Rh(s) -1.26 -0.25 -0.20; Rh(s) 0.06 2.03 0.08; Rh(s) 1.43 -0.24 -0.13; Rh(s) -2.59 -2.55 0.01; Rh(s) 0.09 -2.55 -0.12; O(l) -4.02 1.36 2.60; O(l) 4.07 -0.30 3.00; O(l) 4.06 2.91 2.50"}}, "doubts": ["The barrier to getting through the layer from the gas has no estimate here, and may be what limits this step.", "Some of these results are doubtful; see the notes after them."], "notes_on_the_results": {"doubts": ["In rev-vdW-DF2 2 of 6 starts of RhCl(CO)2* didn't stay as they were. The lowest of those bonded to a spectator, or changed or pushed off one, 0.14 eV above the given state."]}, "run_times": ["a search for a fragment's layers with the learned potential PET-MAD (104 atoms): 1,546 s on 16 vCPUs (AMD EPYC).", "anneals by molecular dynamics, and relaxations with a learned potential, and not DFT (80 atoms): 103 s on one shared H100.", "relaxations with a learned potential, and not DFT (80 atoms): 1 s on one shared H100.", "rev-vdW-DF2 relaxation of a slab in our DFT code, 5 runs (80 atoms): 43 to 234 s each on 16 vCPUs (AMD EPYC, Intel Xeon).", "rev-vdW-DF2 single point on a slab in our DFT code, with a search for lower electronic states, 3 runs (80 to 86 atoms): 28 to 353 s each on 16 vCPUs (AMD EPYC).", "a search for a fragment's poses with the learned potential PET-MAD (70 atoms): 605 s on 16 vCPUs (AMD EPYC).", "a search for a step's saddles with the learned potential PET-MAD, 2 runs (70 to 86 atoms): 454 to 1,648 s each on 16 vCPUs (AMD EPYC).", "a search for a fragment's poses among spectators with the learned potential PET-MAD (86 atoms): 635 s on 16 vCPUs (Intel Xeon).", "rev-vdW-DF2 search for a saddle and its ends in our DFT code, with the learned potential PET-MAD choosing the steps (86 atoms): 997 s on 16 vCPUs (AMD EPYC).", "r²SCAN+rVV10 single point on a slab in our DFT code, with a search for lower electronic states, 2 runs (80 to 86 atoms): 123 to 198 s each on 16 vCPUs (AMD EPYC, Intel Xeon).", "optB88-vdW single point on a slab in our DFT code, with a search for lower electronic states, 2 runs (80 to 86 atoms): 46 to 90 s each on 16 vCPUs (AMD EPYC, Intel Xeon).", "RPBE single point on a slab in our DFT code, with a search for lower electronic states, 2 runs (80 to 86 atoms): 36 to 139 s each on 16 vCPUs (AMD EPYC, Intel Xeon).", "rev-vdW-DF2 force constants of an adsorbate by finite differences in our DFT code (86 atoms): 688 s on 16 vCPUs (AMD EPYC)."]}